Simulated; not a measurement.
{"property": "core-level binding energies and their shifts (XPS)", "surface": "bare Ru(0001)", "species": "What this step leaves on the surface.", "step": "Ligand's decomposition on a metal, on bare Ru(0001): first NMe₂ is adsorbed alone; and in this step it breaks at its C–H bond", "equation": "NMe₂* → MeN=CH₂* + H*", "notation": "A star marks what is bound to the surface.", "molecules": ["HNMe₂, dimethylamine"], "structure_from": "r²SCAN+rVV10 in our DFT code relaxed it, after a search with a learned potential. In that functional the step's energy is -0.33 eV, where a negative one is downhill. That doesn't show that the step occurs, and the product may have lower forms.", "series": ["Core levels after a step on several surfaces: first NMe₂ is adsorbed alone; and in this step it breaks at its C–H bond, changing the surface", "Core levels after a step on bare Ru(0001): first L is adsorbed alone; and in this step it breaks at its C–H bond, changing the ligand L"], "slab": "The slab was cut from the bulk crystal, with 4 atomic layers. The lowest 2 are held at the bulk's places. Here its cell has 64 Ru, 2 C, N and 6 H in all, on 1.01 nm², which makes 0.99 of the added species per nm².", "definition": "A binding energy is the energy that takes one electron out of that atom's core shell, with the other electrons relaxed and the nuclei held, as in the main line of an X-ray photoelectron spectrum (XPS). It counts from the Fermi level. For a shift from a gas, the clean face's work function is added. A shift is this line less the other, so that a positive one is a higher binding energy. Its initial-state part is the change in the depth of the shell's Kohn–Sham level without a hole, and its final-state part is the rest, which is negative where the hole is better screened. Satellites, multiplets and vibrations are left out.", "method": "Plane-wave PAW DFT in VASP 6.6.1, in r²SCAN, RPBE and PBEsol, all on that one structure, with a cutoff of 450 eV, real-space projectors, Gaussian smearing of 0.15 eV, a shifted 3×3 mesh, and the Coulomb kernel cut off across the vacuum. The PAW files are Ru, C, N_GW and H. Each energy is the difference of two self-consistent total energies, with and without the hole (ΔSCF). The hole is spherical and has no spin, and the rest of the core is frozen. The runs have no spin. The electron goes to the Fermi level. Our own classical correction, for a charge and its mirror image with the calculated dipole, takes out the repulsion of the hole's periodic images. Charges are Bader's, from critic2, and count the hole's own. They're only a rough guide to a shift, since a hole makes its atom's basin swell, and the border between two atoms of one element moves easily. So a species' gain of Bader electrons overstates what the hole draws from the slab, most of all where its atom is bonded to the surface. A bond here is a distance within about 0.4 Å of the sum of two covalent radii.", "scale": "The calculation gives only differences, so each functional is made to match one measured line of each element, which no shift depends on: N 1s at 405.52 eV in NH3 gas (as given by Jana and Herbert, 2023); C 1s at 290.84 eV in CH4 gas (as given by Wang and Chong, 2025); Ru 3d5/2 at 280 eV from the Fermi level in ruthenium (as given by the X-Ray Data Booklet).", "known_errors": "Our lab check was on faces of metals, clean and with atoms or small molecules. r²SCAN missed 19 measured shifts of the substrate's own top atoms by 0.07 eV on average, or 20% of their mean size (RPBE by 0.06 eV and PBEsol by 0.06 eV), and by 0.1 at most, and had the right sign in 15 of the 15 of 0.2 eV or more. It missed 34 binding energies by 0.20 eV on average, or 0.05% (RPBE by 0.26 eV and PBEsol by 0.27 eV), and by 0.7 at most. In a change of those from one species or surface to another it missed by 0.29 eV, or 23% of the changes' mean size. That met our own marks. It had no case like this one, with such a species on this sort of substrate, so these values' errors may be larger. On the molecules by which we chose the PAW files, r²SCAN's shifts differed on average from those of all-electron PySCF, whose whole core relaxes, by 0.04 eV for N (1%; 8 molecules; 0.02 eV in the final-state part alone), 0.05 eV for C (1%; 10 molecules; 0.03 eV in the final-state part alone) and 0.34 eV for Ru (5%; 3 molecules; 0.07 eV in the final-state part alone). In tests on Al, Cu or Ru, a line moved by 0.02 eV on average and 0.07 at most with the holes twice as far apart, at the same coverage (6 holes, in PBEsol); by 0.01 eV on average and 0.02 at most with a finer k-mesh (6 holes, in PBEsol); by 0.04 eV on average and 0.14 at most with a cutoff of 600 eV and exact projectors (6 holes, in r²SCAN). At the top of a tall species the holes' distance moved one by 0.11 eV. No thicker slab of a metal was tested. No shift of a surface species from a free molecule was checked against measurements, and such a one also has the error of the face's vacuum level. The lines are for this coverage, and include the field of the species in the other cells. In three PBEsol tests outside metals, a quarter of the coverage moved a line by 0.14 to 0.37 eV, or 14 to 27% of the species' change to the vacuum level. A line also depends on its structure: bonds 0.02 Å shorter moved one molecule's Hf 4f by 0.22 eV.", "substrate": {"about": "Its own lines are of a hole in a supercell of 96 atoms of the bulk crystal, at the slab's calculated lattice. The scales' crystals have lattices of their own, so even a pure metal's line can differ a little from the one that sets its scale.", "binding_energy_eV": {"Ru 3d5/2": {"r²SCAN": 279.99, "RPBE": 280.0, "PBEsol": 279.99}}, "clean_face's_work_function_eV": {"r²SCAN": 5.05, "RPBE": 4.87, "PBEsol": 5.17}, "work_function_with_the_species_in_r²SCAN_eV": 4.47}, "lines": [{"line": "N 1s", "atom": "N1", "which_is": "N in C2H5N, bonded to 2 C, and to 2 Ru of the surface", "atoms_like_it_with_itself": 1, "bond_lengths_ang": {"C": [1.44, 1.46], "surface Ru": [2.09, 2.09]}, "height_over_the_clean_face's_outermost_heavy_atom_ang": 1.7, "binding_energy_eV": {"r²SCAN": 398.07, "RPBE": 398.18, "PBEsol": 398.36}, "shifts": [{"from": "free HNMe2's N bonded to H and 2 C", "eV": {"r²SCAN": -1.75, "RPBE": -1.79, "PBEsol": -1.42}, "initial-state_part_in_r²SCAN_eV": 2.46, "final-state_part_in_r²SCAN_eV": -4.21}], "in_r²SCAN": {"bader_charge_without_and_with_the_hole_e": [-1.12, -1.14], "species'_gain_of_bader_electrons_with_the_hole": 0.79, "correction_for_the_hole's_images_already_included_eV": -0.01}}, {"line": "C 1s", "atom": "C2", "which_is": "C in C2H5N, bonded to 2 H and N, and to Ru of the surface", "atoms_like_it_with_itself": 1, "bond_lengths_ang": {"H": [1.1, 1.1], "N": [1.44], "surface Ru": [2.12]}, "height_over_the_clean_face's_outermost_heavy_atom_ang": 2.0, "binding_energy_eV": {"r²SCAN": 283.79, "RPBE": 283.88, "PBEsol": 283.94}, "shifts": [{"from": "free HNMe2's C bonded to 3 H and N", "eV": {"r²SCAN": -2.56, "RPBE": -2.61, "PBEsol": -2.29}, "initial-state_part_in_r²SCAN_eV": 1.23, "final-state_part_in_r²SCAN_eV": -3.79}], "in_r²SCAN": {"bader_charge_without_and_with_the_hole_e": [0.18, -0.72], "species'_gain_of_bader_electrons_with_the_hole": 0.78, "correction_for_the_hole's_images_already_included_eV": -0.01}}, {"line": "C 1s", "atom": "C3", "which_is": "C in C2H5N, bonded to 3 H and N", "atoms_like_it_with_itself": 1, "bond_lengths_ang": {"H": [1.1, 1.1, 1.1], "N": [1.46]}, "height_over_the_clean_face's_outermost_heavy_atom_ang": 2.8, "binding_energy_eV": {"r²SCAN": 284.95, "RPBE": 284.96, "PBEsol": 284.91}, "shifts": [{"from": "free HNMe2's C bonded to 3 H and N", "eV": {"r²SCAN": -1.41, "RPBE": -1.52, "PBEsol": -1.32}, "initial-state_part_in_r²SCAN_eV": 1.4, "final-state_part_in_r²SCAN_eV": -2.81}], "in_r²SCAN": {"bader_charge_without_and_with_the_hole_e": [0.29, -0.75], "species'_gain_of_bader_electrons_with_the_hole": 0.58, "correction_for_the_hole's_images_already_included_eV": -0.05}}, {"line": "Ru 3d5/2", "atom": "Ru4", "which_is": "surface Ru bonded to H and 9 Ru, and to C of the species", "atoms_like_it_with_itself": 1, "bond_lengths_ang": {"H": [1.83], "Ru": "2.65 to 2.74", "species C": [2.12]}, "height_over_the_clean_face's_outermost_heavy_atom_ang": 0.1, "binding_energy_eV": {"r²SCAN": 279.73, "RPBE": 279.75, "PBEsol": 279.73}, "shifts": [{"from": "the substrate's own line", "eV": {"r²SCAN": -0.27, "RPBE": -0.25, "PBEsol": -0.26}, "initial-state_part_in_r²SCAN_eV": -0.28, "final-state_part_in_r²SCAN_eV": 0.01}], "in_r²SCAN": {"bader_charge_without_and_with_the_hole_e": [0.16, -0.17], "correction_for_the_hole's_images_already_included_eV": 0.0}}, {"line": "Ru 3d5/2", "atom": "Ru5", "which_is": "surface Ru bonded to H and 9 Ru", "atoms_like_it_with_itself": 2, "bond_lengths_ang": {"H": [1.91], "Ru": "2.57 to 2.74"}, "height_over_the_clean_face's_outermost_heavy_atom_ang": 0.0, "binding_energy_eV": {"r²SCAN": 279.69, "RPBE": 279.69, "PBEsol": 279.7}, "shifts": [{"from": "the substrate's own line", "eV": {"r²SCAN": -0.31, "RPBE": -0.31, "PBEsol": -0.3}, "initial-state_part_in_r²SCAN_eV": -0.23, "final-state_part_in_r²SCAN_eV": -0.08}], "in_r²SCAN": {"bader_charge_without_and_with_the_hole_e": [0.01, -0.27], "correction_for_the_hole's_images_already_included_eV": 0.0}}, {"line": "Ru 3d5/2", "atom": "Ru6", "which_is": "surface Ru bonded to 9 Ru, and to N of the species", "atoms_like_it_with_itself": 2, "bond_lengths_ang": {"Ru": "2.59 to 2.77", "species N": [2.09]}, "height_over_the_clean_face's_outermost_heavy_atom_ang": 0.0, "binding_energy_eV": {"r²SCAN": 279.83, "RPBE": 279.83, "PBEsol": 279.84}, "shifts": [{"from": "the substrate's own line", "eV": {"r²SCAN": -0.17, "RPBE": -0.16, "PBEsol": -0.15}, "initial-state_part_in_r²SCAN_eV": -0.12, "final-state_part_in_r²SCAN_eV": -0.05}], "in_r²SCAN": {"bader_charge_without_and_with_the_hole_e": [0.15, -0.15], "correction_for_the_hole's_images_already_included_eV": 0.0}}], "agreement_of_the_functionals": {"shifts_whose_sign_they_agree_on": 6, "shifts_whose_sign_they_disagree_on": 0, "their_mean_span": "0.16 eV, or 14% of the shifts' mean size"}, "clean_face's_top_atoms'_binding_energies_in_r²SCAN_eV": ["Ru bonded to 9 Ru, 0.0 Å deep: 279.65", "Ru bonded to 12 Ru, 2.0 Å deep: 280.16"], "structure": {"about": "In Å, with z along the outward normal. The atoms with lines are numbered, and the rest of the species and the slab's nearest atoms follow.", "cell_ang": [[10.788, 0.0, 0.0], [-5.394, 9.343, 0.0], [0.0, 0.0, 20.0]], "atoms": ["N1 0.00 0.00 0.00", "C2 -1.22 -0.69 0.35", "C3 0.81 0.47 1.12", "Ru4 -1.98 -1.14 -1.58", "Ru5 -4.69 -1.12 -1.67", "Ru6 -0.57 1.19 -1.63", "H -1.02 -1.62 0.91", "H -1.91 -0.05 0.90", "H 0.24 1.17 1.73", "H 1.71 0.98 0.75", "H 1.13 -0.38 1.73", "H -3.31 -1.91 -0.60", "Ru 0.75 -1.09 -1.62", "Ru 2.13 1.23 -1.70", "Ru -6.01 -0.35 -3.73", "Ru 0.73 1.99 -3.72", "Ru -4.65 -2.69 -3.73", "Ru -3.31 -0.36 -3.73", "Ru -0.61 -0.36 -3.75", "Ru -7.34 -1.15 -1.68", "Ru -1.96 -2.69 -3.73", "Ru -1.96 1.99 -3.74", "Ru -5.98 1.20 -1.68", "Ru -6.01 -3.47 -1.68", "Ru 0.74 3.56 -1.68", "Ru -3.32 -3.50 -1.67", "Ru -3.33 1.23 -1.69", "Ru -1.95 3.53 -1.68", "Ru -0.60 -3.50 -1.69"]}, "run_times": ["the ground state of a slab in VASP, in PBEsol and then RPBE and then r²SCAN (73 atoms): 1,537 s on 16 vCPUs (Intel Xeon).", "a core hole of a slab in VASP, in PBEsol and then RPBE and then r²SCAN, 6 runs (73 atoms): 1,117 to 1,955 s each on 16 vCPUs (AMD EPYC, Intel Xeon)."]}